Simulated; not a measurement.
{"formula": "Rb2CuCl4", "space_group": "Cmce", "property": "relaxed structure and ground state", "method": {"name": "rVV10", "program": "VASP 6.6.1", "in_general": "The crystal is relaxed with density functional theory in VASP, a plane-wave PAW code, using rVV10, a nonlocal van der Waals functional, with spin. DFT starts from a learned potential's guess (PET-MAD or PET-OMat) where that lies near the starting structure, and from the starting structure too where the guess goes far. A few collinear magnetic orders are tried wherever a moment survives, and the relaxation keeps the starting symmetry unless such an order lowers it. All this is at 0 K, for perfectly ordered crystals, without zero-point energy, spin–orbit coupling or a Hubbard U. VASP gives the energies, forces and stresses, and our own optimiser moves the atoms and the cell, with the stress corrected for the finite cutoff.", "caveats": ["The ground state's runs didn't search the filling of the open d or f shell, so a state of lower energy, perhaps with a gap, may have been missed."]}, "structure": {"cell": {"a": 15.693, "b": 7.087, "c": 7.088}, "sites": [["Rb", "8d", 0.3599, 0, 0], ["Cu", "4a", 0, 0, 0], ["Cl", "8d", 0.1538, 0, 0], ["Cl", "8f", 0, 0.2302, 0.2302]], "relaxed_in": "rVV10", "starting_structure": "a measured one from the Crystallography Open Database", "before_relaxation": {"space_group": "Cmce", "cell": {"a": 15.534, "b": 7.197, "c": 7.187}, "sites": [["Rb", "8d", 0.3584, 0, 0], ["Cu", "4a", 0, 0, 0], ["Cl", "8d", 0.1496, 0, 0], ["Cl", "8f", 0, 0.234, 0.232]]}}, "values": {"volume_Å3_per_atom": 28.15, "density_g_per_cm3": 3.17, "formation_energy_eV_per_atom": -1.557, "band_gap_eV": 0.08, "least_direct_gap_eV": 0.7, "magnetic_order": "ferromagnetic", "net_spin_moment_μB_per_formula_unit": 1.0, "largest_atomic_spin_moment_μB": 0.52}, "measured": ["Measured at an unlisted temperature: a = 15.534 Å, b = 7.197 Å and c = 7.187 Å (Witteveen et al., Materials Research Bulletin 9, 345, 1974; COD 1528214). The relaxed volume is 1.9% smaller. In the measured cell, the relaxed fractional coordinates put every atom within 0.07 Å of its measured place."], "notes_on_the_results": {"notes": ["Relaxed Rb₂CuCl₄: space group Cmce, 14 atoms in the primitive cell, 28.15 Å³ per atom, 3.17 g/cm³", "Neighbours: Rb has 9 Cl (1 at 3.23, 4 at 3.34 and 4 at 3.55 Å). Cu has 6 Cl (2 at 2.31, 2 at 2.41 and 2 at 2.70 Å) [CuCl₆ octahedron, uneven bonds]. Cl1 has 1 Cu at 2.41 Å and 5 Rb (1 at 3.23 and 4 at 3.55 Å). Cl2 has 2 Cu at 2.31 and 2.70 Å (180° apart) and 4 Rb at 3.34 Å.", "Formation energy: −1.557 eV per atom, from bcc Rb (space group Im-3m), fcc Cu (space group Fm-3m) and Cl₂ molecules.", "Magnetism: undecided, since the lowest states are too close to rank with confidence. One has opposed spins and no net moment, and the results here are for another, which is ferromagnetic, with a net moment of 1.00 μB per formula unit (μ₀M = 0.059 T). The pairs that Cl bridges at over 140° are Cu–Cl–Cu at 5.01 Å (180°). The moments within atomic spheres, whose radii are about 0.4 of each atom's shortest bond and so grow with it, are Cu 0.52, Cl1 0.10, Cl2 0.09 μB.", "No state is clearly lower than this one, of those found from nine collinear starts. On the structure relaxed from parallel spins, rougher runs with fewer k-points give the states these energies in meV per Cu, by the share of Cu–Cu pairs that are opposed: half at 5.01 Å, half at 7.09 Å and none at 8.61 Å, −3.1; half at 5.01 Å, half at 7.09 Å and all at 8.61 Å, −3.0; half at 5.01 Å, half at 7.09 Å and half at 8.61 Å, −2.9; none at 5.01 Å, none at 7.09 Å and all at 8.61 Å, −0.4; parallel, 0; all at 5.01 Å, none at 7.09 Å and none at 8.61 Å (0.4 μB on Cu), +19.0. With the full k-points, and relaxed only where that promised a gain, the best other state lies 2.7 meV per Cu lower. That is within these runs' error, and here parallel spins are shown. The gap depends on the order: in rVV10 and on the same k-points, the other state, with opposed spins and no net moment, has a gap of 0.37 eV. The list leaves out further states, from +9.9 up.", "Band gap (rVV10): 0.08 eV, from the top of the valence bands at the zone-boundary point k = (1, 0, 0) in the majority spin to the bottom of the conduction bands at a point near k = (0, 0.54, 0) in the other. The least direct gap within one spin is 0.70 eV, at a point near k = (0, 0.58, 0). Here k is in the reciprocal axes of the conventional cell."]}, "run_times": {"this_calculation": ["VASP, rVV10 single point, 8 runs (14 atoms): from 77 s (16 k-points, spin-polarised, light settings) to 5.7 min (160 k-points, spin-polarised) on 16 vCPUs, summing to 22 min.", "VASP, rVV10 single point, 7 runs (28 atoms, spin-polarised): from 2.4 min (24 k-points, light settings) to 17 min (80 k-points) on 32 vCPUs (AMD EPYC), summing to 60 min.", "The learned potential PET-OMat, finite-difference Hessian to precondition DFT's relaxation (14 atoms): 10 s on 4 vCPUs (AMD EPYC).", "VASP, rVV10 relaxation (14 atoms, 75 k-points, spin-polarised, 7 steps): 36 min on 16 vCPUs (AMD EPYC).", "VASP, rVV10 single point with band energies (14 atoms, 160 k-points, bands at 135 k-points, spin-polarised): 12 min on 16 vCPUs (AMD EPYC).", "Together these used 50 vCPU-hours."]}}